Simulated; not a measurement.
{"formula": "BiInO4", "space_group": "P2/c", "property": "Seebeck coefficient against doping and temperature", "of": {"carriers": "electrons"}, "method": {"name": "Boltzmann equation at a constant relaxation time, on r²SCAN's bands with spin–orbit coupling", "program": "The DFT code and BoltzTraP2 26.3.1", "known_error": "In our tests on 18 doped crystals with gaps under 1 eV in r²SCAN, it missed 76 measured coefficients by 24 μV/K in the median, and nine in ten by under 100."}, "notes": ["BoltzTraP2 interpolated the bands from 413 k-points that symmetry leaves distinct, and misses further points near the edges by about 2 meV.", "The undoped values hang on the gap, and the coefficient above all on the assumption that electrons and holes have the same relaxation time.", "Each mass is that of one parabolic band with as many electrons and the same conductivity or Seebeck coefficient. Those are of the electrons alone, and count the undoped crystal's own among them.", "The values without an axis are for grains of all orientations side by side. In so low a symmetry the axes are the conductivity's principal ones, which are found anew at each doping and temperature.", "While one sign of carrier conducts, the coefficient depends on how the relaxation time changes with energy, and not on its length. The second set of values has scattering in proportion to the density of states, which in doped crystals missed measurements by more, nearly always falling short, and sometimes had the wrong sign.", "Doping only moves the Fermi level in the static crystal's bands, which is crude at 10²¹ per cm³. Phonon drag and polarons are left out, and whether the crystal can be so doped or so heated isn't calculated.", "The remaining notes are on the crystal's structure and ground state.", "The gap of an oxide of Zn, Cd, In or tetravalent Sn in r²SCAN is often half the real one."], "caution": "Some of these results are doubtful; see the notes after them.", "structure": {"cell": {"a": 4.947, "b": 5.876, "c": 5.395, "beta": 91.66}, "sites": [["Bi", "2e", 0, 0.1746, 0.25], ["In", "2f", 0.5, 0.6725, 0.25], ["O", "4g", 0.2277, 0.0991, 0.9301], ["O", "4g", 0.2663, 0.3965, 0.4183]], "relaxed_in": "r²SCAN", "starting_structure": "a calculated one from the Open Quantum Materials Database"}, "values": {"net_doping_per_cm3": [1e+18, 1e+19, 1e+20, 1e+21], "seebeck_coefficient_microvolt_per_K": {"300 K": [-238, -89, -26, null], "600 K": [-165, -140, -52, null], "900 K": [-129, -126, -76, null]}, "seebeck_coefficient_with_scattering_by_density_of_states_microvolt_per_K": {"300 K": [-185, -50, -8, null], "600 K": [-130, -91, -17, null], "900 K": [-89, -81, -28, null]}, "seebeck_coefficient_by_axis_microvolt_per_K": {"best conducting": {"300 K": [-236, -89, -26, null], "600 K": [-166, -143, -53, null], "900 K": [-138, -133, -77, null]}, "second": {"300 K": [-237, -90, -26, null], "600 K": [-176, -144, -52, null], "900 K": [-137, -132, -77, null]}, "third": {"300 K": [-240, -86, -25, null], "600 K": [-154, -132, -49, null], "900 K": [-111, -111, -72, null]}}, "conductivity_over_relaxation_time_1e18_per_ohm_m_s": {"300 K": [0.2, 1.7, 12, null], "600 K": [1.1, 1.9, 12, null], "900 K": [3.4, 3.9, 12, null]}, "conductivity_over_relaxation_time_by_axis_1e18_per_ohm_m_s": {"best conducting": {"300 K": [0.21, 1.8, 13, null], "600 K": [1.2, 2.0, 13, null], "900 K": [3.6, 4.1, 13, null]}, "second": {"300 K": [0.19, 1.7, 12, null], "600 K": [1.1, 1.9, 12, null], "900 K": [3.4, 3.9, 12, null]}, "third": {"300 K": [0.19, 1.6, 11, null], "600 K": [1.1, 1.8, 10, null], "900 K": [3.2, 3.6, 10, null]}}, "undoped_seebeck_coefficient_microvolt_per_K": {"300 K": -338, "600 K": -167, "900 K": -130}, "undoped_seebeck_coefficient_with_scattering_by_density_of_states_microvolt_per_K": {"300 K": -323, "600 K": -134, "900 K": -90}, "undoped_seebeck_coefficient_by_axis_microvolt_per_K": {"best conducting": {"300 K": -305, "600 K": -166, "900 K": -138}, "second": {"300 K": -356, "600 K": -178, "900 K": -138}, "third": {"300 K": -359, "600 K": -156, "900 K": -111}}, "undoped_conductivity_over_relaxation_time_1e18_per_ohm_m_s": {"300 K": 0.037, "600 K": 1.0, "900 K": 3.4}, "undoped_conductivity_over_relaxation_time_by_axis_1e18_per_ohm_m_s": {"best conducting": {"300 K": 0.04, "600 K": 1.1, "900 K": 3.6}, "second": {"300 K": 0.036, "600 K": 1.0, "900 K": 3.4}, "third": {"300 K": 0.035, "600 K": 1.0, "900 K": 3.2}}, "undoped_carriers_of_each_sign_per_cm3": {"300 K": 1.9e+17, "600 K": 6.1e+18, "900 K": 2.3e+19}, "fermi_level_above_the_conduction_band_bottom_eV": {"300 K": [0.0, 0.11, 0.42, null], "600 K": [0.05, 0.1, 0.42, null], "900 K": [0.15, 0.17, 0.4, null]}, "conductivity_mass_in_electron_masses": {"300 K": [0.15, 0.17, 0.24, null], "600 K": [0.17, 0.18, 0.24, null], "900 K": [0.2, 0.2, 0.25, null]}, "seebeck_mass_in_electron_masses": {"300 K": [0.14, 0.14, 0.19, null], "600 K": [0.15, 0.15, 0.19, null], "900 K": [0.17, 0.17, 0.19, null]}, "highest_power_factor_over_relaxation_time_1e10_W_per_m_K2_s": {"300 K": 1.4, "600 K": 3.9, "900 K": 7.0}, "doping_at_that_power_factor_per_cm3": {"300 K": 5e+18, "600 K": 2e+19, "900 K": 5e+19}, "seebeck_coefficient_at_that_power_factor_microvolt_per_K": {"300 K": -130, "600 K": -116, "900 K": -99}, "with_a_coefficient_of_at_least_100_microvolt_per_K": {"highest_power_factor_over_relaxation_time_1e10_W_per_m_K2_s": {"900 K": 7.0}, "doping_at_that_power_factor_per_cm3": {"900 K": 5e+19}, "seebeck_coefficient_at_that_power_factor_microvolt_per_K": {"900 K": -100}}, "gap_of_these_bands_eV": 0.26}, "ground_state": {"method": "r²SCAN", "program": "dft", "energy_above_hull_meV_per_atom": 28, "magnetic_order": "none"}, "notes_on_the_results": {"notes": ["The undoped crystal's own electrons and holes change the coefficient by 10 μV/K or more up to 10¹⁹ per cm³ at 600 K and up to 10¹⁹ at 900 K, and the second set's often at heavier doping and lower temperature too. Those values hang on the gap, and on giving electrons and holes the same relaxation time. r²SCAN usually makes a gap too narrow. HSE06 gives these bands a gap of 1.16 eV.", "The bands have a gap of 0.26 eV, against a gap of 0.23 eV without spin–orbit coupling.", "Within 0.3 eV of their bottom, the conduction bands have minima at Γ (one valley).", "A null Seebeck coefficient at one doping is where the Fermi level would lie over 0.5 eV beyond the gap, which wasn't calculated.", "The highest power factor is sought among the dopings of 10¹⁷ to 10²¹ per cm³ that give the coefficient the carriers' own sign, and leave the Fermi level within 0.5 eV of the gap. At 900 K its coefficient is under 100 μV/K in size, so the carriers' own conduction of heat would leave a poor thermoelectric."]}, "run_times": {"this_property": ["r²SCAN+SOC single point with band energies, 4 runs (12 atoms, 120 k-points): from 13 s (bands at 40 k-points) to 49 s (bands at 297 k-points) on 16 vCPUs (AMD EPYC), summing to 1.7 min.", "BoltzTraP2, band interpolation and Boltzmann transport (12 atoms, 12 bands, 413 irreducible k-points): 30 s on 4 vCPUs (AMD EPYC).", "BoltzTraP2, band interpolation and search for valleys (12 atoms, 12 bands, 413 irreducible k-points): 22 s on 4 vCPUs (AMD EPYC).", "Together these used 30 vCPU-minutes."]}}